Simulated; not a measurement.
{"step": "SiIN(CH3)2* → N(CH3)2* + SiI*", "face": "TaSi₂(10-12)", "about": "Part of a network of reactions for the thermal atomic layer deposition of TaSi2 on itself. The slab was cut from the crystal at rev-vdW-DF2's lattice (a = 4.800, c = 6.586 Å), and is 7.6 Å thick, with its lowest 52% of atoms held and Si outermost. In rev-vdW-DF2 it had the lowest surface energy of 24 endings of 6 low-index faces that aren't polar, each in its smallest cell, at chemical potentials midway between those of the film's equilibria with its two neighbouring solids. In rev-vdW-DF2's tests of this slab with Cl, CO and an adatom, a finer k-mesh than the energies' moved an energy of adsorption by up to 0.009 eV (0.6%), a wider cell (where the site was the same) by 0.01 eV (0.7%), and more held layers by 0.06 eV (3.8%), where the percentages are of those energies' mean size.", "method": "Plane-wave PAW DFT in our DFT code. rev-vdW-DF2 made the structures and vibrations, from starts that learned potentials proposed, and r²SCAN+rVV10, optB88-vdW and RPBE are single points on those structures. optB88-vdW is close kin to rev-vdW-DF2, so their agreement shows little, and RPBE has no dispersion, so it binds large fragments too weakly. A star marks what is adsorbed. Each fragment is alone in its cell on a clean face, where a film that grows is crowded and rough. Energies are electronic, with no zero-point energy unless they say so. The slab is Ta27Si60, with its lowest 45 atoms held, in a cell of 1.53 nm² by 25 Å, with a dipole correction. Its k-mesh is 2×2 shifted for structures and 3×3 shifted for energies, which are extrapolated from a Gaussian smearing of 0.2 eV. Each energy had a search for lower electronic states. rev-vdW-DF2's also tested for a magnet, and the other methods have spin only where it found one. Wavenumbers are with the slab held still, so by the reduced mass the stretch of a bond to one of its atoms is too low, by up to about half where that atom is much the lighter. Reactants and products are each at their lowest found, and apart, from runs that aren't among those timed here. Atoms count as bonded within 1.22 times the sum of their covalent radii plus 0.1 Å, and hollows of different stacking aren't told apart.", "search": "The learned potential PET-MAD began 18 scans and 40 guesses with the bonds half made, and refined the lowest, which it also tried at 24 other places. Another learned potential climbed from 32 copies of the lowest tops. DFT tried 3 of the lowest paths, and a lower one may exist. Moves between sites and conformers are taken to be faster than the step. One calculator jumped between all these structures, which is the likely cause of any warning on its trajectory's energy.", "known_errors": ["Against 15 barriers of small molecules on Ru, Rh, Ir and NiAl, derived from measurements (three are those of functionals that match molecular beams, one of them RPBE), the mean absolute error was 0.41 eV (46% of the mean size) in rev-vdW-DF2, 0.50 (55%) in r²SCAN+rVV10, 0.35 (39%) in optB88-vdW and 0.16 (18%) in RPBE. On average rev-vdW-DF2 put the 7 from the gas 0.56 eV (77%) too low, the 5 splittings on the surface 0.29 eV (31%) too low and the 3 recombinations 0.28 eV (22%) too high. In rev-vdW-DF2, 29 differences between them of over 0.2 eV (0.87 on average) were 58% off, and 86% had the right sign. So rev-vdW-DF2 missed our pass mark (0.2 eV and 25%, with differences under 50% off and 85% right in sign). RPBE met it. Trends between faces are barely tested. No measured case had a halogen, a precursor or a large ligand, or was on Mo or a silicide.", "A random 162 steps were searched again on PET-MAD alone, about three times as hard and from another seed. In rev-vdW-DF2 its top was over 0.1 eV lower (about 14% of a typical barrier) in 24, and that much higher in 11. Only 10 of the lower ones were converged saddles that lead to the products, and those were at most 0.5 eV lower.", "As a test of the program alone, VASP made r²SCAN+rVV10 single points on the same structures for 1099 steps of smaller fragments without spin. Its barriers differed from our DFT code's by a mean 0.004 eV (0.6% of their mean size), and by at most 0.03."], "outcome": "The top is a saddle that was converged on DFT's forces, with a negative curvature along its mode. DFT relaxations from its two sides gave the structures before and after it. Those could stop at 0.05 eV/Å, so either may be a shelf and no true minimum.", "top_above_the_reactants_eV": {"rev-vdW-DF2": 0.46, "r²SCAN+rVV10": 0.45, "optB88-vdW": 0.45, "RPBE": 0.37, "range": "0.09 eV, 21% of their mean size (0.01 eV without RPBE)"}, "reaction_energy_eV": {"rev-vdW-DF2": -0.22, "r²SCAN+rVV10": -0.28, "optB88-vdW": -0.22, "RPBE": -0.28, "range": "0.06 eV, 24% of their mean size (0.06 eV without RPBE)", "signs": "agree"}, "rates": {"about": "By transition-state theory, at kT/h over the highest in free energy of the top and the two sides, with no tunnelling, diffusion or count of equivalent paths. Where two fragments meet, a constant is per site, and is to be multiplied by both coverages. The adsorbate's atoms vibrate harmonically on a rigid slab, with imaginary modes and those under 50 cm⁻¹ raised to that, which understates the entropy of what is loosely bound.", "°C": [200, 300, 400], "forward": {"rev-vdW-DF2_zero_point_change_to_the_top_eV": -0.05, "rev-vdW-DF2_prefactor_over_the_top_at_300_°C_per_s": "2.3e+13", "log10_rate_constant_per_s": {"rev-vdW-DF2": [8.9, 9.7, 10.3], "r²SCAN+rVV10": [9.1, 9.9, 10.4], "optB88-vdW": [9.0, 9.8, 10.4], "RPBE": [9.9, 10.5, 11.0], "range": [1.0, 0.8, 0.7], "range_without_RPBE": [0.2, 0.2, 0.1]}}, "backward": {"rev-vdW-DF2_zero_point_change_to_the_top_eV": -0.05, "rev-vdW-DF2_prefactor_over_the_top_at_300_°C_per_s": "2.9e+13", "log10_rate_constant_per_s": {"rev-vdW-DF2": [6.6, 7.8, 8.7], "r²SCAN+rVV10": [6.1, 7.4, 8.4], "optB88-vdW": [6.7, 7.9, 8.8], "RPBE": [6.9, 8.1, 8.9], "range": [0.8, 0.7, 0.5], "range_without_RPBE": [0.6, 0.5, 0.4]}}}, "in_rev-vdW-DF2": {"apart": {"SiIN(CH3)2*": "N to 1 Si; Si to 1 Si and 2 Ta", "N(CH3)2*": "N to 1 Si and 1 Ta", "SiI*": "Si to 2 Si and 2 Ta"}, "along_the_path": {"before": {"eV_against_the_top_on_the_structures_mesh": -0.45, "parting_N5–Si10_Å": 1.93, "bonded": "N to 1 Si; Si to 1 Si and 2 Ta"}, "top": {"eV_against_the_top_on_the_structures_mesh": 0.0, "parting_N5–Si10_Å": 2.78, "bonded": "N to 1 Si; Si to 3 Si and 2 Ta"}, "after": {"eV_against_the_top_on_the_structures_mesh": -0.28, "parting_N5–Si10_Å": 4.0, "bonded": "N to 1 Si and 1 Ta; Si to 3 Si and 2 Ta"}}, "at_the_top": {"bonds_to_the_slab_Å": {"N5–Si(s)": [1.78], "Si10–Ta(s)": [2.58, 2.63], "Si10–Si(s)": [2.6, 2.66, 2.66]}, "own_bonds_Å": {"C1–N5": 1.46, "N5–C6": 1.46, "Si10–I11": 2.5}, "bader_charge_e": -0.94, "bader_charges_e": {"C1": 0.33, "N5": -1.4, "C6": 0.32, "Si10": 0.18, "I11": -0.43}, "work_function_eV": {"clean": 4.94, "with_it": 4.68}, "d_band_centre_of_the_bonded_atoms_when_clean_eV": 0.59, "largest_move_of_a_slab_atom_Å": 0.17, "wavenumbers_cm-1": "99i 29 49 77 92 110 134 158 213 235 260 276 303 391 533 931 1032 1061 1107 1136 1222 1382 1405 1412 1424 1425 1445 2876 2883 2942 2951 2989 3013", "structure_Å": "C1 0.00 0.00 2.17; H2 -0.71 0.62 1.61; H3 -0.45 -1.00 2.31; H4 0.14 0.46 3.17; N5 1.29 -0.06 1.49; C6 2.31 -0.65 2.35; H7 3.30 -0.61 1.86; H8 2.36 -0.08 3.29; H9 2.09 -1.71 2.59; Si10 2.25 2.33 0.44; I11 2.07 3.17 2.79; Si(s) 1.41 -0.09 -0.28; Ta(s) 0.65 2.14 -1.58; Ta(s) 3.73 0.94 -1.23; Si(s) 1.55 4.58 -0.66; Si(s) 4.51 3.42 -0.45"}}, "run_times": ["a search for a fragment's poses with the learned potential PET-MAD (98 atoms): 689 s on 16 vCPUs (AMD EPYC).", "a search for a step's saddles with the learned potential PET-MAD (98 atoms): 384 s on 16 vCPUs (AMD EPYC).", "rev-vdW-DF2 search for a saddle and its ends in our DFT code, with the learned potential PET-MAD choosing the steps, 2 runs (98 atoms): 637 to 1,444 s each on 16 vCPUs (AMD EPYC, Intel Xeon).", "rev-vdW-DF2 relaxation of a slab in our DFT code (87 atoms): 36 s on 16 vCPUs (AMD EPYC).", "rev-vdW-DF2 single point on a slab in our DFT code, with a search for lower electronic states, 3 runs (87 to 98 atoms): 24 to 487 s each on 16 vCPUs (AMD EPYC, Intel Xeon).", "r²SCAN+rVV10 single point on a slab in our DFT code, with a search for lower electronic states, 2 runs (87 to 98 atoms): 135 to 360 s each on 16 vCPUs (AMD EPYC, Intel Xeon).", "optB88-vdW single point on a slab in our DFT code, with a search for lower electronic states, 2 runs (87 to 98 atoms): 43 to 79 s each on 16 vCPUs (AMD EPYC).", "RPBE single point on a slab in our DFT code, with a search for lower electronic states, 2 runs (87 to 98 atoms): 48 to 132 s each on 16 vCPUs (AMD EPYC, Intel Xeon).", "searches for saddles and their ends with a learned potential, and not DFT (98 atoms): 11 s on one shared H100.", "rev-vdW-DF2 force constants of an adsorbate by finite differences in our DFT code, 2 runs (98 atoms): 896 to 1,808 s each on 16 vCPUs (Intel Xeon)."]}